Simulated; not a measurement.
{"formula": "CaCoF5", "space_group": "Cm", "property": "relaxed structure and formation energy", "method": {"name": "r²SCAN+U (U = 2.3 eV on Co)", "program": "dft", "known_error": "On oxides and halides with a U in our tests, it missed measured formation enthalpies by 0.03 eV per atom and volumes by 1% on average. Its competing phases and elements may have used any of our builds. Put on one zero, their energies agreed within 0.13 meV per atom in nine of ten, but about one magnetic run in fifty ended in another state."}, "notes": ["The hull is built from a list of measured and predicted phases of these elements, in the same method. Most of those were relaxed by a learned potential and then loosely by DFT, which in a few left the potential's cell as it was.", "The energies of the metals with a U, and of O₂, F₂ and Cl₂, each have a shift that is fitted to measured formation enthalpies.", "In our tests on fluorides of Cr and Co, the method favoured the metal's higher valence by about 0.2 eV per metal atom, which bears on the energy above the hull.", "A label such as F1 counts that element's sites, in the structure's order.", "The formation energy is relative to fcc Ca, Co's fitted energy and F₂'s fitted energy.", "Its gap is called direct or indirect in the zone of the magnetic cell, which is twice as large as the crystal's primitive cell and folds its bands.", "In our tests on five chlorides and bromides, the gap in r²SCAN with a U was up to 1.5 eV too narrow. We have tested no fluoride, whose gap may be several eV too narrow.", "r²SCAN+U can choose the wrong magnetic order, or give one to a crystal that really has none."], "caution": "Some of these results are doubtful; see the notes after them.", "values": {"formation_energy_eV_per_atom": -3.0, "energy_above_hull_meV_per_atom": 55, "band_gap_eV": 2.69, "gap_is_direct": true, "least_direct_gap_eV": 2.69, "density_g_per_cm3": 3.46, "volume_Å3_per_atom": 13.31, "magnetic_order": "antiferromagnetic", "kind_of_order_is_decided_in_this_method": true, "net_moment_μB_per_formula_unit": 0.0, "dimensions_of_bonding": 3, "is_polar": true, "nearest_neighbours_Å": {"Co–F": 1.8, "Ca–F": 2.21}, "neighbours": {"Ca": "7 F (6 at 2.21 to 2.36 and 1 at 2.68 Å)", "Co": "6 F at 1.80 to 1.95 Å [CoF₆ octahedron, angles 83 to 97°]", "F1 and F2": "1 Co at 1.80 to 1.92 Å and 1 Ca at 2.21 to 2.30 Å", "F3 and F4": "1 Co at 1.91 to 1.94 Å and 2 Ca at 2.35 to 2.36 Å", "F5": "2 Co at 1.95 Å (166° apart) and 1 Ca at 2.68 Å"}, "shortest_distances_of_other_pairs_Å": {"Ca–Co": 3.48, "Ca–Ca": 3.87, "Co–Co": 3.87}, "lowest_mixture_of_other_formulas": [{"formula": "CoF3", "space_group": "C2/c", "share_of_atoms": 0.571, "formation_energy_eV_per_atom": -2.131}, {"formula": "CaF2", "space_group": "Fm-3m", "share_of_atoms": 0.429, "formation_energy_eV_per_atom": -4.259, "structure_is_from": "the Materials Project"}], "energy_above_that_mixture_meV_per_atom": 43}, "structure": {"cell": {"a": 9.187, "b": 3.872, "c": 5.241, "beta": 91.37}, "sites": [["Ca", "2a", 0, 0, 0], ["Co", "2a", 0.3228, 0, 0.5355], ["F", "2a", 0.1539, 0, 0.353], ["F", "2a", 0.2233, 0, 0.8527], ["F", "2a", 0.4374, 0, 0.2284], ["F", "2a", 0.4961, 0, 0.7427], ["F", "2a", 0.8455, 0, 0.5594]], "relaxed_in": "r²SCAN+U (U = 2.3 eV on Co)", "before_relaxation": {"source": "a calculated one from the Open Quantum Materials Database", "space_group": "Cm", "cell": {"a": 8.653, "b": 3.818, "c": 5.117, "beta": 91.07}, "sites": [["Ca", "2a", 0, 0, 0], ["Co", "2a", 0.3356, 0, 0.5459], ["F", "2a", 0.1513, 0, 0.3701], ["F", "2a", 0.2461, 0, 0.8856], ["F", "2a", 0.4543, 0, 0.236], ["F", "2a", 0.5291, 0, 0.7484], ["F", "2a", 0.8529, 0, 0.57]]}}, "notes_on_the_results": {"notes": ["DFT reaches this structure both by itself and after a learned potential has taken the relaxation's first steps. No distortion of lower symmetry was looked for, except any that an order of spins or orbitals brings, so the crystal may be unstable against one.", "Through its 7 F, Ca shares edges with 2 Ca and 2 Co, and corners with 4 Co. Through its 6 F, Co shares edges with 2 Ca, and corners with 4 Ca and 2 Co (Co–F–Co 166°).", "The crystal lies 55 meV per atom above another structure of this formula, one from OQMD in space group C2/c. That structure has a formation energy of −3.055 eV per atom and 14.2 Å³ per atom, and is listed with 14 atoms in its primitive cell. On its own mesh of k-points, that structure's gap is 2.6 eV in r²SCAN+U (a full calculation may find another magnetic order, and a gap that differs by about 1 eV).", "Occupations of the d shells' natural orbitals, out of 1 for each spin, with U = 2.3 eV on Co: Co, majority 1.00 × 3, 0.99 × 2 and minority 1.00, 0.30, 0.18, 0.13, 0.12.", "The electrons with a U may settle in several states, and this is the lowest that a search found in this cell."]}, "run_times": {"relaxation_and_ground_state": ["The learned potential PET-OMat, first guess at the structure, which DFT may not use (7 atoms): 8 s on 4 vCPUs (AMD EPYC).", "r²SCAN+U single point, 15 runs: from 9 s (7 atoms, 120 k-points, light settings) to 52 s (7 atoms, 384 k-points, spin-polarised) on 4 vCPUs (Intel Xeon), summing to 6.1 min.", "r²SCAN+U single point, 4 runs (spin-polarised): from 12 s (14 atoms, 72 k-points, light settings) to 31 s (28 atoms, 36 k-points, light settings) on 16 vCPUs (Intel Xeon), summing to 86 s.", "r²SCAN+U search for the lowest filling of the orbitals, 3 runs (spin-polarised, light settings): from 28 s (7 atoms, 36 k-points) to 32 s (7 atoms, 30 k-points) on 4 vCPUs (Intel Xeon), summing to 89 s.", "r²SCAN+U relaxation, 4 runs (7 atoms): from 19 s (120 k-points, 6 steps) to 40 s (96 k-points, spin-polarised, 7 steps) on 4 vCPUs (Intel Xeon), summing to 1.8 min.", "r²SCAN+U relaxation (14 atoms, 60 k-points, spin-polarised, 6 steps): 24 s on 16 vCPUs (Intel Xeon).", "r²SCAN+U single point (7 atoms, 120 k-points, spin-polarised): 87 s on 4 vCPUs (Intel Xeon).", "r²SCAN+U single point with band energies, 2 runs (14 atoms, 210 k-points, spin-polarised): 50 s (bands at 66 k-points) and 60 s (bands at 197 k-points) on 16 vCPUs (Intel Xeon).", "Together these used 1.7 vCPU-hours."]}}